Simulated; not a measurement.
{"material": "amorphous Zr₅₅Zn₄₀Co₅", "nominal_atomic_percent": {"Co": 5.0, "Zn": 40.0, "Zr": 55.0}, "how_its_cells_were_made": "The learned potential PET-OMat-S 1.0 cooled 6 melts of about 100 atoms (starting temperature 1700 to 1900 K) at 13 to 15 K/ps, with its pressure corrected to DFT's, to 45% of their starting temperature, and then to 300 K in a few ps. VASP, in r²SCAN at one k-point, with collinear spin from a ferromagnetic start, then relaxed each glass's atoms and volume at 0 K. So fast a quench leaves more disorder than a real glass has, and the composition may really crystallise or unmix.", "cell": "Number 1 of 6. One cell's values scatter about the glass's.", "atoms_in_the_cell": {"Co": 4, "Zn": 40, "Zr": 55}, "structure": {"method": "A learned potential's quench, relaxed in r²SCAN by VASP.", "cubic_cell_side_angstrom": 12.341, "positions_angstrom": {"Co": [[10.36, 7.99, 11.06], [3.14, 3.13, 6.8], [3.7, 5.91, 1.84], [11.54, 11.68, 12.28]], "Zn": [[1.45, 1.12, 11.99], [5.78, 11.3, 6.88], [12.18, 0.92, 10.09], [7.67, 4.97, 1.03], [8.56, 11.27, 3.62], [9.77, 0.49, 10.81], [3.58, 10.39, 8.09], [3.74, 7.7, 9.05], [7.98, 7.4, 11.73], [0.87, 11.27, 4.59], [5.27, 0.01, 3.32], [8.66, 4.59, 5.11], [7.18, 1.17, 7.34], [3.12, 0.67, 7.46], [6.9, 11.29, 1.8], [11.04, 7.83, 2.99], [11.6, 1.69, 0.49], [6.45, 9.42, 0.13], [8.26, 11.41, 6.08], [4.34, 2.23, 2.71], [2.23, 12.16, 9.84], [11.72, 3.98, 1.22], [5.87, 2.29, 11.15], [4.31, 5.19, 9.8], [1.44, 6.57, 4.71], [8.76, 6.31, 3.19], [10.61, 2.94, 9.35], [11.43, 4.77, 7.68], [12.0, 1.54, 3.0], [4.84, 8.47, 6.6], [10.42, 10.33, 7.25], [1.67, 9.44, 9.48], [1.09, 4.46, 6.07], [7.87, 1.85, 9.64], [6.24, 4.19, 6.05], [9.17, 6.55, 7.0], [7.29, 9.07, 6.95], [0.31, 3.97, 3.65], [2.58, 5.35, 11.69], [12.03, 9.2, 5.43]], "Zr": [[10.11, 5.7, 9.92], [7.12, 4.74, 10.66], [2.76, 7.98, 0.63], [6.3, 4.36, 3.37], [10.22, 0.8, 7.71], [10.9, 2.82, 5.66], [11.63, 7.81, 7.93], [2.03, 3.1, 1.39], [10.19, 6.19, 0.67], [11.45, 10.45, 9.95], [6.99, 2.07, 1.63], [11.29, 10.88, 2.36], [8.88, 8.37, 9.12], [0.76, 11.31, 7.34], [2.3, 0.13, 2.62], [1.59, 10.75, 0.06], [5.13, 0.21, 9.37], [9.13, 10.21, 11.75], [5.38, 3.11, 8.38], [8.59, 8.96, 2.02], [0.51, 7.28, 10.78], [2.99, 2.71, 10.24], [11.08, 6.03, 5.05], [8.45, 3.93, 7.81], [8.28, 11.35, 8.87], [4.84, 1.76, 5.48], [1.65, 1.63, 5.11], [6.07, 7.13, 2.02], [9.61, 3.42, 2.78], [6.99, 12.16, 11.6], [11.76, 8.82, 0.57], [4.25, 10.11, 1.96], [4.15, 0.57, 0.22], [3.49, 10.79, 5.23], [4.04, 10.01, 11.08], [3.91, 7.64, 3.95], [6.41, 6.41, 8.34], [8.0, 1.73, 4.74], [0.28, 3.9, 11.01], [0.9, 2.36, 7.97], [1.66, 5.47, 8.78], [9.32, 3.15, 11.9], [6.3, 9.77, 4.32], [3.88, 5.55, 6.71], [5.22, 7.14, 11.45], [10.7, 12.27, 4.91], [6.85, 6.81, 5.21], [4.82, 4.16, 0.54], [2.04, 8.28, 6.82], [9.34, 0.48, 1.49], [3.21, 4.45, 3.95], [9.32, 8.85, 5.08], [1.37, 9.04, 3.11], [1.05, 6.06, 1.78], [6.11, 9.56, 9.44]]}}, "density": {"method": "The volume that VASP's r²SCAN gave after the learned potential's quench.", "known_error": "Against 31 measured amorphous metals it was 3% high on average, and its root-mean-square error in a change was 9%.", "g_per_cm3": 6.95}}